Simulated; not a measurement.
{"formula": "K2HgSnSb2", "space_group": "P3m1", "property": "band gap", "method": {"name": "HSE06, without phonons or spin–orbit coupling, but for the values that name the coupling", "program": "dft", "known_error": "In our tests on 27 semiconductors to which it gave under 1 eV, HSE06 missed the measured gap by 0.2 eV on average."}, "notes": ["The change that spin–orbit coupling makes to the gap is from HSE06 made self-consistent with it.", "In our tests on 16 gaps under 4 eV, HSE06 with the coupling was 0.2 eV narrower than measured on average, and it can be 1 eV narrower in an ionic crystal.", "The remaining notes are on the crystal's structure and ground state.", "The ground state's two gaps alone don't show whether spin–orbit coupling has inverted the bands."], "caution": "Some of these results are doubtful; see the notes after them.", "values": {"band_gap_eV": 0.09, "gap_type": "direct", "valence_top_at": "Γ", "conduction_bottom_at": "Γ", "least_direct_gap_eV": 0.09, "band_gap_with_spin_orbit_eV": 0.16, "least_direct_gap_with_spin_orbit_eV": 0.16}, "structure": {"cell": {"a": 4.669, "c": 11.235}, "sites": [["K", "1a", 0, 0, 0], ["K", "1a", 0, 0, 0.4605], ["Hg", "1b", "1/3", "2/3", 0.2162], ["Sn", "1c", "2/3", "1/3", 0.7848], ["Sb", "1b", "1/3", "2/3", 0.6664], ["Sb", "1c", "2/3", "1/3", 0.2367]], "relaxed_in": "r²SCAN+rVV10", "starting_structure": "a calculated one from the Open Quantum Materials Database"}, "ground_state": {"method": "r²SCAN+rVV10", "program": "dft", "energy_above_hull_meV_per_atom": 51, "band_gap_eV": 0.0, "band_gap_with_spin_orbit_eV": 0.12, "magnetic_order": "none"}, "notes_on_the_results": {"notes": ["In so narrow a gap the coupling may have inverted the bands, which this calculation doesn't check.", "The remaining notes are on the crystal's structure and ground state.", "The ground state's bands, in r²SCAN+rVV10, touch or overlap only slightly, and that functional can close a real gap."]}, "run_times": {"this_property": ["HSE06 single point with band energies, 2 runs (6 atoms, 72 k-points): 28 s (bands at 1 k-point) and 38 s (bands at 3 k-points) on 16 vCPUs (Intel Xeon).", "HSE06+SOC single point with band energies, 3 runs (6 atoms, 72 k-points): from 3.3 min (bands at 1 k-point) to 5.1 min (bands at 3 k-points) on 16 vCPUs (Intel Xeon), summing to 13 min.", "Together these used 3.9 vCPU-hours."]}}